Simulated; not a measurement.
{"formula": "NiCu", "space_group": "R-3m", "property": "relaxed structure and formation energy", "method": {"name": "r²SCAN", "program": "dft", "known_error": "On magnetic metals in our tests, it missed measured formation enthalpies by 0.08 eV per atom and volumes by 2% on average. Its competing phases and elements may have used one too. Put on one zero, their energies agreed within 0.13 meV per atom in nine of ten, but about one magnetic run in fifty ended in another state."}, "notes": ["A learned potential took the relaxation's first steps, and DFT finished it. No distortion of lower symmetry was looked for, except any that an order of spins or orbitals brings, so the crystal may be unstable against one.", "The hull is built from a list of measured and predicted phases of these elements, in the same method. Most of those were relaxed by a learned potential and then loosely by DFT, which in a few left the potential's cell as it was.", "In our tests the cohesive energies of 22 transition metals missed by 0.4 eV per atom on average, and a compound carries its elements' errors in proportion.", "The states at the Fermi level are averaged over about 0.1 eV.", "The formation energy is relative to ferromagnetic fcc Ni and fcc Cu.", "The relaxed crystal is itself among the listed phases, one from the Materials Project."], "caution": "Some of these results are doubtful; see the notes after them.", "values": {"formation_energy_eV_per_atom": 0.039, "energy_above_hull_meV_per_atom": 39, "cohesive_energy_eV_per_atom": 4.23, "band_gap_eV": 0.0, "states_at_fermi_level_per_eV_per_atom": 0.58, "unenhanced_sommerfeld_coefficient_mJ_per_K2_per_mol_of_atoms": 1.36, "density_g_per_cm3": 9.33, "volume_Å3_per_atom": 10.88, "magnetic_order": "antiferromagnetic", "kind_of_order_is_decided_in_this_method": false, "net_moment_μB_per_formula_unit": 0.0, "dimensions_of_bonding": 3, "is_polar": false, "nearest_neighbours_Å": {"Cu–Cu": 2.48, "Ni–Ni": 2.48}, "neighbours": {"Ni": "6 Ni at 2.48 Å and 6 Cu at 2.49 Å [cuboctahedron]", "Cu": "6 Cu at 2.48 Å and 6 Ni at 2.49 Å [cuboctahedron]"}, "lowest_mixture_of_other_formulas": [{"formula": "Cu", "share_of_atoms": 0.5}, {"formula": "Ni", "share_of_atoms": 0.5}], "energy_above_that_mixture_meV_per_atom": 39}, "structure": {"cell": {"a": 2.481, "c": 12.243}, "sites": [["Ni", "3a", 0, 0, 0], ["Cu", "3b", 0, 0, 0.5]], "relaxed_in": "r²SCAN", "before_relaxation": {"source": "a calculated one from the Materials Project", "space_group": "R-3m", "cell": {"a": 2.478, "c": 12.215}, "sites": [["Ni", "3a", 0, 0, 0], ["Cu", "3b", 0, 0, 0.5]]}}, "notes_on_the_results": {"notes": ["Another structure of this formula, one from the Materials Project in space group P-6m2, lies 17 meV per atom above the crystal.", "The magnetic order is undecided, since the lowest states are too close to rank with confidence. DFT often gives a metal weak moments that the real one lacks, so this one's may not be real."]}, "run_times": {"relaxation_and_ground_state": ["The learned potential PET-OMat, first guess at the structure, which DFT may not use (2 atoms): 9 s on 4 vCPUs (AMD EPYC).", "r²SCAN single point, 5 runs: from 4 s (2 atoms, 500 k-points, spin-polarised) to 16 s (4 atoms, 2,000 k-points, spin-polarised, light settings) on 4 vCPUs (Intel Xeon), summing to 46 s.", "r²SCAN relaxation, 2 runs (2 atoms, spin-polarised): 9 s (4,000 k-points, 6 steps) and 9 s (10,584 k-points, 5 steps) on 16 vCPUs (AMD EPYC).", "r²SCAN relaxation, 2 runs (spin-polarised): 15 s (2 atoms, 4,000 k-points, 6 steps) and 34 s (4 atoms, 5,292 k-points, 5 steps) on 4 vCPUs.", "r²SCAN single point, 2 runs (4 atoms, 2,000 k-points, spin-polarised, light settings): 41 s to 2.4 min each on 4 vCPUs.", "r²SCAN single point (8 atoms, 1,200 k-points, spin-polarised, light settings): 84 s on 16 vCPUs (Intel Xeon).", "r²SCAN single point with band energies (4 atoms, 5,292 k-points, bands at 525 k-points, spin-polarised): 42 s on 4 vCPUs (Intel Xeon 6975P-C).", "Together these used 49 vCPU-minutes."]}}